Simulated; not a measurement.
{"series": "A surface atom takes a neighbour's end group (the surface: bare Si(100), with buckled dimers (p(2×2)); the earlier steps: 1 × X₂; the group that moves: X; the atom: Si)", "what_changes": "the halogen X", "about": "These values are gathered from the members' own records, and the series may have further members that aren't given here. A pair of members is compared in the methods that have both. The methods disagree on it if two put it in opposite orders, each by more than any stated margin, and it's otherwise too close to tell if one is within that margin. Signs are counted likewise. A percentage is null where the mean size is within the margin. Agreement between methods doesn't show that they're right.", "quantities": [{"quantity": "the barrier from the lowest earlier minimum on the surface to the saddle, in eV", "methods_and_checks": ["Plane-wave PAW DFT on slabs in the DFT code, with no zero-point terms. A learned potential proposed the structures, r²SCAN+rVV10 converged them, and any other method is a single point on those. Against seven measured activation energies of eliminations from silanes, halodisilanes and germanes in the gas, r²SCAN+rVV10 with zero-point terms was off by 0.18 eV on average (8%), and missed our mark on the changes between like reactions (0.28 eV off, or about 100% of their mean size). On those molecules ωB97M-V (7%) and CCSD(T) (5%) met our marks. Taking SiF₂, SiCl₂, GeCl₂ or GeBr₂ out of a whole dimer on a perfect (100) terrace needed about twice the energy that their measured desorption temperatures imply (2.1 eV or 93% more, for an assumed prefactor of 10¹⁴ per second), which missed our mark, so a real face probably loses them by another route. RPBE has no dispersion term, so can put a state that dispersion binds, as it does a large adsorbed molecule, far too high. The methods' agreement is therefore also counted without it."], "members": [{"member": "F", "note": "Its own record lists a doubt.", "r²SCAN+rVV10": 1.93, "HSE06-D3(BJ)": 1.97, "rev-vdW-DF2": 1.76, "RPBE": 1.82}, {"member": "Cl", "note": "Its own record lists a doubt. In its product the atom that gave up the ligand is still bonded to the one that took it.", "r²SCAN+rVV10": 1.83, "HSE06-D3(BJ)": 1.83, "rev-vdW-DF2": 1.63, "RPBE": 1.83}, {"member": "Br", "note": "The reacting atom loses a halogen on the way, so the path doesn't end in the named product."}, {"member": "I", "note": "Its path reached no stable product."}], "agreement": {"margin": 0.03, "all methods but RPBE": {"on_each_member's_sign": {"agree": 2, "disagree": 0}, "on_each_pair's_order": {"agree": 1, "disagree": 0}}, "all methods": {"on_each_member's_sign": {"agree": 2, "disagree": 0}, "on_each_pair's_order": {"agree": 0, "disagree": 0, "too_close_to_tell": 1}}, "HSE06-D3(BJ) against r²SCAN+rVV10": {"on_each_member's_sign": {"agree": 2, "disagree": 0}, "on_each_pair's_order": {"agree": 1, "disagree": 0}, "mean_difference": 0.02, "mean_absolute_difference_as_percent_of_the_mean_size": 1.1, "mean_absolute_difference_in_changes_between_members_as_percent_of_their_mean_size": 40.0}, "rev-vdW-DF2 against r²SCAN+rVV10": {"on_each_member's_sign": {"agree": 2, "disagree": 0}, "on_each_pair's_order": {"agree": 1, "disagree": 0}, "mean_difference": -0.185, "mean_absolute_difference_as_percent_of_the_mean_size": 9.8, "mean_absolute_difference_in_changes_between_members_as_percent_of_their_mean_size": 30.0}, "RPBE against r²SCAN+rVV10": {"on_each_member's_sign": {"agree": 2, "disagree": 0}, "on_each_pair's_order": {"agree": 0, "disagree": 0, "too_close_to_tell": 1}, "mean_difference": -0.055, "mean_absolute_difference_as_percent_of_the_mean_size": 2.9, "mean_absolute_difference_in_changes_between_members_as_percent_of_their_mean_size": 110.0}}}, {"quantity": "the largest rise on the whole way from the reactants to the products, any desorption included, in eV", "methods_and_checks": ["Plane-wave PAW DFT on slabs in the DFT code, with no zero-point terms. A learned potential proposed the structures, r²SCAN+rVV10 converged them, and any other method is a single point on those. Against seven measured activation energies of eliminations from silanes, halodisilanes and germanes in the gas, r²SCAN+rVV10 with zero-point terms was off by 0.18 eV on average (8%), and missed our mark on the changes between like reactions (0.28 eV off, or about 100% of their mean size). On those molecules ωB97M-V (7%) and CCSD(T) (5%) met our marks. Taking SiF₂, SiCl₂, GeCl₂ or GeBr₂ out of a whole dimer on a perfect (100) terrace needed about twice the energy that their measured desorption temperatures imply (2.1 eV or 93% more, for an assumed prefactor of 10¹⁴ per second), which missed our mark, so a real face probably loses them by another route. RPBE has no dispersion term, so can put a state that dispersion binds, as it does a large adsorbed molecule, far too high. The methods' agreement is therefore also counted without it."], "members": [{"member": "F", "note": "Its own record lists a doubt.", "r²SCAN+rVV10": 1.93, "HSE06-D3(BJ)": 1.97, "rev-vdW-DF2": 1.76, "RPBE": 1.82}, {"member": "Cl", "note": "Its own record lists a doubt. In its product the atom that gave up the ligand is still bonded to the one that took it.", "r²SCAN+rVV10": 1.83, "HSE06-D3(BJ)": 1.83, "rev-vdW-DF2": 1.63, "RPBE": 1.83}, {"member": "Br", "note": "The reacting atom loses a halogen on the way, so the path doesn't end in the named product."}, {"member": "I", "note": "Its path reached no stable product."}], "agreement": {"margin": 0.03, "all methods but RPBE": {"on_each_member's_sign": {"agree": 2, "disagree": 0}, "on_each_pair's_order": {"agree": 1, "disagree": 0}}, "all methods": {"on_each_member's_sign": {"agree": 2, "disagree": 0}, "on_each_pair's_order": {"agree": 0, "disagree": 0, "too_close_to_tell": 1}}, "HSE06-D3(BJ) against r²SCAN+rVV10": {"on_each_member's_sign": {"agree": 2, "disagree": 0}, "on_each_pair's_order": {"agree": 1, "disagree": 0}, "mean_difference": 0.02, "mean_absolute_difference_as_percent_of_the_mean_size": 1.1, "mean_absolute_difference_in_changes_between_members_as_percent_of_their_mean_size": 40.0}, "rev-vdW-DF2 against r²SCAN+rVV10": {"on_each_member's_sign": {"agree": 2, "disagree": 0}, "on_each_pair's_order": {"agree": 1, "disagree": 0}, "mean_difference": -0.185, "mean_absolute_difference_as_percent_of_the_mean_size": 9.8, "mean_absolute_difference_in_changes_between_members_as_percent_of_their_mean_size": 30.0}, "RPBE against r²SCAN+rVV10": {"on_each_member's_sign": {"agree": 2, "disagree": 0}, "on_each_pair's_order": {"agree": 0, "disagree": 0, "too_close_to_tell": 1}, "mean_difference": -0.055, "mean_absolute_difference_as_percent_of_the_mean_size": 2.9, "mean_absolute_difference_in_changes_between_members_as_percent_of_their_mean_size": 110.0}}}, {"quantity": "the reaction energy, in eV", "methods_and_checks": ["Plane-wave PAW DFT on slabs in the DFT code, with no zero-point terms. A learned potential proposed the structures, r²SCAN+rVV10 converged them, and any other method is a single point on those. Against seven measured activation energies of eliminations from silanes, halodisilanes and germanes in the gas, r²SCAN+rVV10 with zero-point terms was off by 0.18 eV on average (8%), and missed our mark on the changes between like reactions (0.28 eV off, or about 100% of their mean size). On those molecules ωB97M-V (7%) and CCSD(T) (5%) met our marks. Taking SiF₂, SiCl₂, GeCl₂ or GeBr₂ out of a whole dimer on a perfect (100) terrace needed about twice the energy that their measured desorption temperatures imply (2.1 eV or 93% more, for an assumed prefactor of 10¹⁴ per second), which missed our mark, so a real face probably loses them by another route. RPBE has no dispersion term, so can put a state that dispersion binds, as it does a large adsorbed molecule, far too high. The methods' agreement is therefore also counted without it."], "members": [{"member": "F", "note": "Its own record lists a doubt. It's to the lowest product found. The path's own is +1.54 eV in r²SCAN+rVV10. The lowest product also has Si50–Si53 parted, which its energy includes.", "r²SCAN+rVV10": 1.46, "HSE06-D3(BJ)": 1.47, "rev-vdW-DF2": 1.29, "RPBE": 1.49}, {"member": "Cl", "note": "Its own record lists a doubt. In its product the atom that gave up the ligand is still bonded to the one that took it.", "r²SCAN+rVV10": 1.83, "HSE06-D3(BJ)": 1.82, "rev-vdW-DF2": 1.63, "RPBE": 1.83}, {"member": "Br", "note": "Its own record lists a doubt. It's to the lowest product found. The lowest product also has Si50–Si53 parted, which its energy includes.", "r²SCAN+rVV10": 2.45, "HSE06-D3(BJ)": 2.47, "rev-vdW-DF2": 2.22, "RPBE": 2.44}, {"member": "I", "note": "Its path reached no stable product."}], "agreement": {"margin": 0.03, "all methods but RPBE": {"on_each_member's_sign": {"agree": 3, "disagree": 0}, "on_each_pair's_order": {"agree": 3, "disagree": 0}}, "all methods": {"on_each_member's_sign": {"agree": 3, "disagree": 0}, "on_each_pair's_order": {"agree": 3, "disagree": 0}}, "HSE06-D3(BJ) against r²SCAN+rVV10": {"on_each_member's_sign": {"agree": 3, "disagree": 0}, "on_each_pair's_order": {"agree": 3, "disagree": 0}, "mean_difference": 0.00667, "mean_absolute_difference_as_percent_of_the_mean_size": 0.7, "mean_absolute_difference_in_changes_between_members_as_percent_of_their_mean_size": 3.0}, "rev-vdW-DF2 against r²SCAN+rVV10": {"on_each_member's_sign": {"agree": 3, "disagree": 0}, "on_each_pair's_order": {"agree": 3, "disagree": 0}, "mean_difference": -0.2, "mean_absolute_difference_as_percent_of_the_mean_size": 10.5, "mean_absolute_difference_in_changes_between_members_as_percent_of_their_mean_size": 6.1}, "RPBE against r²SCAN+rVV10": {"on_each_member's_sign": {"agree": 3, "disagree": 0}, "on_each_pair's_order": {"agree": 3, "disagree": 0}, "mean_difference": 0.00667, "mean_absolute_difference_as_percent_of_the_mean_size": 0.7, "mean_absolute_difference_in_changes_between_members_as_percent_of_their_mean_size": 4.0}}}]}